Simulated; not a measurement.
{"material": "amorphous W₇₆Ni₂₄", "nominal_atomic_percent": {"Ni": 24.0, "W": 76.0}, "how_its_cells_were_made": "The learned potential PET-MAD-S 1.6 cooled 6 melts of about 100 atoms (starting temperature 2700 to 2900 K) at 21 to 23 K/ps, with its pressure corrected to DFT's, to 45% of their starting temperature, and then to 300 K in a few ps. VASP, in r²SCAN at one k-point, without spin, then relaxed each glass's atoms and volume at 0 K. So fast a quench leaves more disorder than a real glass has, and the composition may really crystallise or unmix.", "cell": "Number 2 of 5. One cell's values scatter about the glass's.", "atoms_in_the_cell": {"Ni": 24, "W": 76}, "structure": {"method": "A learned potential's quench, relaxed in r²SCAN by VASP.", "cubic_cell_side_angstrom": 11.428, "positions_angstrom": {"Ni": [[3.58, 9.46, 8.17], [1.51, 4.33, 9.8], [9.65, 5.99, 7.45], [4.06, 9.57, 1.27], [5.39, 0.02, 0.38], [9.26, 6.47, 9.98], [2.0, 8.94, 6.23], [10.39, 3.41, 0.55], [5.66, 5.72, 5.04], [4.09, 2.62, 0.46], [10.25, 0.21, 3.14], [7.0, 3.72, 6.35], [9.34, 10.07, 4.78], [4.63, 7.33, 9.25], [8.69, 0.48, 6.23], [1.63, 0.3, 11.14], [6.81, 7.72, 5.25], [5.75, 8.67, 7.33], [3.96, 0.1, 9.7], [7.53, 9.2, 3.23], [10.13, 0.85, 8.21], [2.04, 7.53, 4.12], [9.07, 8.2, 6.39], [10.03, 8.39, 8.61]], "W": [[0.27, 9.61, 4.3], [6.34, 2.35, 10.79], [8.94, 2.83, 4.66], [3.21, 0.53, 1.54], [0.85, 10.08, 1.47], [9.41, 5.01, 2.62], [10.74, 10.56, 10.17], [2.92, 4.91, 0.73], [0.11, 1.95, 10.08], [0.15, 5.55, 0.46], [3.29, 3.25, 2.85], [2.66, 6.74, 7.79], [2.62, 5.38, 5.28], [4.32, 10.38, 5.79], [6.13, 1.36, 5.59], [7.37, 11.28, 10.15], [10.79, 5.1, 4.85], [4.6, 7.14, 0.62], [10.74, 0.86, 0.89], [10.33, 4.22, 9.48], [9.69, 3.34, 7.12], [5.72, 11.25, 7.88], [3.53, 1.33, 7.19], [8.23, 4.65, 0.05], [2.42, 6.82, 10.42], [7.56, 7.28, 8.21], [2.24, 7.61, 1.6], [5.62, 9.38, 9.96], [5.75, 4.42, 1.12], [5.4, 2.87, 8.14], [10.89, 1.15, 5.39], [1.71, 11.41, 5.86], [6.92, 10.1, 5.53], [3.14, 4.04, 7.72], [4.15, 5.79, 3.14], [2.63, 9.48, 10.72], [0.87, 2.29, 7.64], [4.97, 8.24, 3.34], [2.84, 9.89, 3.62], [11.26, 8.17, 11.17], [1.55, 11.35, 8.64], [7.72, 1.79, 8.0], [3.74, 1.12, 4.32], [8.19, 5.6, 5.4], [8.37, 2.55, 1.83], [6.55, 9.09, 0.97], [7.9, 0.55, 3.78], [9.69, 9.51, 1.92], [5.48, 10.86, 3.11], [6.69, 3.84, 3.65], [6.93, 6.54, 2.62], [2.88, 2.29, 9.85], [1.09, 8.81, 8.68], [8.89, 2.0, 10.42], [0.07, 7.4, 6.13], [8.51, 8.88, 10.54], [6.71, 6.66, 10.68], [0.15, 6.47, 9.11], [1.29, 0.81, 3.23], [11.08, 2.86, 2.97], [10.8, 10.25, 6.96], [1.27, 5.13, 2.91], [4.55, 3.51, 5.44], [4.64, 4.76, 10.09], [8.17, 10.06, 7.98], [0.63, 4.85, 7.13], [5.45, 5.76, 7.45], [9.0, 7.13, 1.02], [1.68, 2.89, 5.25], [5.69, 1.88, 2.26], [9.2, 7.55, 4.06], [1.43, 2.73, 0.89], [7.62, 4.56, 8.78], [7.89, 0.05, 1.23], [11.33, 7.43, 2.68], [4.05, 7.65, 5.77]]}}, "density": {"method": "The volume that VASP's r²SCAN gave after the learned potential's quench.", "known_error": "Against 31 measured amorphous metals it was 3% high on average, and its root-mean-square error in a change was 9%.", "g_per_cm3": 17.1}, "resistivity": {"method": "Calculated by the Kubo–Greenwood formula, in r²SCAN without spin, by our plane-wave PAW DFT code, at 500 eV on a shifted 3×3×3 mesh. The formula's delta function is broadened to a half-width of 0.1 eV at 1/e of its height. The conductivity is averaged over the axes. The structure is VASP's relaxed one, with no thermal motion, so the temperature enters only by the Fermi function. Spin–orbit coupling, localisation beyond the cell, and a real sample's impurities, voids and surfaces are left out.", "known_error": "It narrowly missed our bar on 93 measured amorphous metals with under 40% of Mn, Fe and Co. It was about 10% low on average, and the root-mean-square error of the logarithm was 26% (32% among films), against 53% for one constant. By a split made afterwards, the 71 that are based on transition metals give 21% against 28%, with 83% of clearly different pairs in the right order, where our bar is 85%. All ten that measure over 300 µΩ cm came out at 0.4 to 0.7 of that. Only one of the 93 held nitrogen, and none was a boride or phosphide of an early transition metal.", "cautions": ["Some of these results are doubtful; see the notes after them."], "at_300_k_microohm_cm": 143.0, "at_other_broadenings_microohm_cm": {"0.05 eV": 154.0, "0.2 eV": 137.0, "0.4 eV": 132.0}, "notes_on_the_results": {"cautions": ["In this cell, the program found no broadening at which the conductivity is level at 300 K.", "Among the checked alloys that were calculated at 100 to 200 µΩ cm, one constant did as well as this method (22%), so a small difference from another such alloy may not be real."]}}, "density_of_states": {"method": "Our sums over the same levels, in r²SCAN without spin, by our plane-wave PAW DFT code, each broadened by exp(−x²/s²) with s = 0.15 eV, and counting both spins.", "known_error": "It wasn't checked against measurements. A measured Sommerfeld coefficient is larger than the bare one, by the electrons' coupling to vibrations and spins.", "at_the_fermi_level_per_ev_and_atom": 0.73}, "run_times": ["r²SCAN ground state and Kubo–Greenwood sums in our DFT code (100 atoms): 273 s on 16 vCPUs (AMD EPYC)."]}